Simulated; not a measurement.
{"formula": "Ba2CeReO6", "space_group": "C2/m", "property": "electric field gradients and quadrupole couplings", "method": {"name": "r²SCAN+U (U = 1 eV on Ce)", "program": "dft", "known_error": "In our tests on 74 crystals, none a known magnet or with a U, 83 quadrupole couplings lay typically 10% from the measured ones, but small ones can be far off, and in four salts with nearly degenerate d orbitals Fe's Mössbauer splittings were mostly 1.6 to 3 times too large."}, "notes": ["The gradients are for atoms at rest. Vzz is the tensor's principal value of largest size. A coupling is the size of eQVzz/h, for the isotope's tabulated quadrupole moment Q (Stone, IAEA, INDC(NDS)-0833, 2021). A site's number counts its element's sites in the structure's order. The gradients are calculated with harder PAW data than usual, which can change the gradients at elements other than Re by about a tenth.", "Spin–orbit coupling is left out, which can move the gradients at and beside Ce and Re. In our tests it moved some heavy elements' by next to nothing, and Bi's in Bi₂Se₃ by over half.", "The gradients are those of the magnetic state, whose order, uneven filling of the orbitals or slight distortion can give a site a gradient or an asymmetry that the structure's symmetry forbids. Where it makes a site's atoms differ, the largest is given. An NQR line leaves out the hyperfine field of that order, which would split it.", "The remaining notes are on the crystal's structure and ground state.", "The ground state's two gaps alone don't show whether spin–orbit coupling has inverted the bands.", "The magnetic orders were compared without spin–orbit coupling, which is strong on Re, and can change which is lowest.", "r²SCAN+U can choose the wrong magnetic order, or give one to a crystal that really has none."], "caution": "Some of these results are doubtful; see the notes after them.", "values": {"sites": {"Ba": {"Vzz_1e21_V_per_m2": -1.29, "asymmetry": 0.61, "isotope": "137Ba", "quadrupole_coupling_size_MHz": 7.38, "highest_NQR_line_MHz": 3.91}, "Ce": {"Vzz_1e21_V_per_m2": null}, "Re": {"Vzz_1e21_V_per_m2": 0.5, "asymmetry": 0.33, "Vzz_axis": "at 31° to its shortest bond (to O)", "isotope": "187Re", "quadrupole_coupling_size_MHz": 23.3, "highest_NQR_line_MHz": 6.84}, "O1": {"Vzz_1e21_V_per_m2": 2.55, "asymmetry": 0.19, "isotope": "17O", "quadrupole_coupling_size_MHz": 1.58, "highest_NQR_line_MHz": 0.47}, "O2": {"Vzz_1e21_V_per_m2": 2.49, "asymmetry": 0.14, "isotope": "17O", "quadrupole_coupling_size_MHz": 1.54, "highest_NQR_line_MHz": 0.46}}}, "structure": {"cell": {"a": 10.404, "b": 5.998, "c": 6.019, "beta": 125.4}, "sites": [["Ba", "4i", 0.2495, 0, 0.7501], ["Ce", "2a", 0, 0, 0], ["Re", "2d", 0, 0.5, 0.5], ["O", "4i", 0.2646, 0, 0.2952], ["O", "8j", 0.0156, 0.2641, 0.7508]], "relaxed_in": "r²SCAN+U (U = 1 eV on Ce)", "starting_structure": "a calculated one, made by putting other elements into a structure from the Materials Project or the Crystallography Open Database and relaxing it with the learned potential PET-OMat"}, "ground_state": {"method": "r²SCAN+U", "program": "dft", "energy_above_hull_meV_per_atom": 10, "magnetic_order": "antiferromagnetic"}, "notes_on_the_results": {"notes": ["In 10²¹ V/m², Vzz comes out as +0.84 (asymmetry 0.89) at Ce. That isn't given as a value, since the f shell may be partly filled, and this calculation can't be relied on for which of its orbitals are filled.", "By Löwdin's projections, Re's d orbitals hold 4.92 electrons, and dxy + dx²−y² − (dxz + dyz)/2 − dz² is 0.00, with z along the axis of Vzz. These counts move charge from anions to cations, so they compare only between sites with like neighbours, and to about 0.03 electron. A positive imbalance makes Vzz more positive, but uneven p orbitals, which aren't counted, often outweigh it.", "Where the asymmetry is near 1, Vzz's sign and axis say little.", "The remaining notes are on the crystal's structure and ground state.", "The crystal has moments on Re, which has no U, and in our tests on such compounds the gap in r²SCAN+U was typically a third of HSE06's."]}, "run_times": {"this_property": ["r²SCAN+U single point with electric field gradients (20 atoms, 120 k-points, spin-polarised, 800 eV cutoff): 2.9 min on 16 vCPUs (Intel Xeon).", "r²SCAN+U single point (20 atoms, 120 k-points, spin-polarised): 1.9 min on 16 vCPUs (Intel Xeon).", "Together these used 76 vCPU-minutes."]}}